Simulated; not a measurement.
{"formula": "Sc2Mn5B4", "space_group": "Fmmm", "property": "relaxed structure and formation energy", "method": {"name": "r²SCAN", "program": "dft", "known_error": "On magnetic metals in our tests, it missed measured formation enthalpies by 0.08 eV per atom and volumes by 2% on average. Its competing phases and elements may have used any of our builds. Put on one zero, their energies agreed within 0.13 meV per atom in nine of ten, but about one magnetic run in fifty ended in another state."}, "notes": ["A learned potential took the relaxation's first steps, and DFT finished it. No distortion of lower symmetry was looked for, except any that an order of spins or orbitals brings, so the crystal may be unstable against one.", "The hull is built from a list of measured and predicted phases of these elements, in the same method. Most of those were relaxed by a learned potential and then loosely by DFT, which in a few left the potential's cell as it was.", "In our tests the cohesive energies of 22 transition metals missed by 0.4 eV per atom on average, and a compound carries its elements' errors in proportion.", "The states at the Fermi level are averaged over about 0.1 eV.", "A label such as Mn1 counts that element's sites, in the structure's order.", "The formation energy is relative to hcp Sc (ferromagnetic in r²SCAN, unlike the real metal; the moments lower that metal by about 40 meV per Sc atom), antiferromagnetic δ-Mn (lower in r²SCAN than its usual form) and α-rhombohedral B.", "Our list of phases has no other structure of this formula, so none was compared.", "r²SCAN can give a metal moments that are too large, or that the real one lacks, and can choose the wrong order."], "values": {"formation_energy_eV_per_atom": -0.324, "energy_above_hull_meV_per_atom": 169, "cohesive_energy_eV_per_atom": 4.77, "band_gap_eV": 0.0, "states_at_fermi_level_per_eV_per_atom": 0.4, "unenhanced_sommerfeld_coefficient_mJ_per_K2_per_mol_of_atoms": 0.94, "density_g_per_cm3": 5.37, "volume_Å3_per_atom": 11.46, "magnetic_order": "ferromagnetic", "kind_of_order_is_decided_in_this_method": true, "net_moment_μB_per_formula_unit": 8.87, "dimensions_of_bonding": 3, "is_polar": false, "nearest_neighbours_Å": {"Mn–B": 2.0, "Sc–B": 2.68}, "neighbours": {"Sc": "6 B (2 at 2.68 and 4 at 2.81 Å), 10 Mn (4 at 2.88, 2 at 2.95 and 4 at 3.08 Å) and 3 Sc (1 at 3.16 and 2 at 3.37 Å) [2 more B at 3.35 Å]", "Mn1": "4 B at 2.00 Å, 4 Mn at 2.64 Å and 4 Sc at 2.95 Å", "Mn2": "4 B at 2.21 Å, 6 Mn (2 at 2.49, 2 at 2.64 and 2 at 2.72 Å) and 4 Sc at 3.08 Å", "Mn3": "4 B at 2.01 Å, 4 Mn (2 at 2.49 and 2 at 2.72 Å) and 4 Sc at 2.88 Å [MnB₄ tetrahedron, angles 103 to 119°]", "B": "5 Mn (1 at 2.00, 2 at 2.01 and 2 at 2.21 Å) and 3 Sc (1 at 2.68 and 2 at 2.81 Å)"}, "lowest_mixture_of_other_formulas": [{"formula": "ScB2", "space_group": "P6/mmm", "share_of_atoms": 0.545, "formation_energy_eV_per_atom": -0.903, "structure_is_from": "the Materials Project"}, {"formula": "Mn", "share_of_atoms": 0.455}], "energy_above_that_mixture_meV_per_atom": 169}, "structure": {"cell": {"a": 4.978, "b": 9.326, "c": 10.864}, "sites": [["Sc", "8i", 0, 0, 0.3546], ["Mn", "4a", 0, 0, 0], ["Mn", "8e", 0.25, 0.25, 0], ["Mn", "8f", 0.25, 0.25, 0.25], ["B", "16m", 0, 0.1404, 0.1396]], "relaxed_in": "r²SCAN", "before_relaxation": {"source": "a guess, made by putting other elements into a known structure and scaling its cell", "space_group": "Fmmm", "cell": {"a": 5.066, "b": 9.089, "c": 10.925}, "sites": [["Sc", "8i", 0, 0, 0.3581], ["Mn", "4a", 0, 0, 0], ["Mn", "8e", 0.25, 0.25, 0], ["Mn", "8f", 0.25, 0.25, 0.25], ["B", "16m", 0, 0.1479, 0.1358]]}}, "run_times": {"relaxation_and_ground_state": ["The learned potential PET-OMat, first guess at the structure, which DFT may not use (11 atoms): 10 s on 4 vCPUs (AMD EPYC).", "r²SCAN single point, 7 runs: from 14 s (11 atoms, 8×8×8 k-mesh, light settings) to 83 s (11 atoms, 320 k-points, spin-polarised, light settings) on 4 vCPUs (AMD EPYC), summing to 3.6 min.", "r²SCAN single point, 20 runs (spin-polarised): from 6 s (11 atoms, 8×8×8 k-mesh, light settings) to 54 s (22 atoms, 256 k-points, light settings) on 16 vCPUs (AMD EPYC), summing to 8.0 min.", "r²SCAN relaxation, 6 runs (spin-polarised): from 17 s (11 atoms, 320 k-points, 6 steps) to 79 s (22 atoms, 180 k-points, 8 steps) on 16 vCPUs (AMD EPYC), summing to 4.3 min.", "r²SCAN single point with band energies (11 atoms, 720 k-points, bands at 298 k-points, spin-polarised): 26 s on 16 vCPUs (AMD EPYC).", "Together these used 3.6 vCPU-hours."]}}